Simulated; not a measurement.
{"formula": "Rh2MnGe", "space_group": "Fm-3m", "property": "vacancy", "of": {"defect": "Mn vacancy", "charge": 0}, "method": {"name": "r²SCAN supercell, relaxed in a fixed cell", "program": "dft", "known_error": "In 25 pure metals the vacancy's energy was 0.3 eV from the measured one on average and up to 1.1 eV off; no alloy or metallic compound was checked, and of magnetic compounds only two oxides, whose O vacancies were 0.3 and 0.9 eV too high."}, "notes": ["It is in a ferromagnetic supercell of 64 atoms that repeats every 10.5 Å.", "In the compound the chemical potential of Mn is at most its element's, and wherever it is lower, the vacancy costs less by as much.", "The remaining notes are on the crystal's structure and ground state.", "r²SCAN can give a metal moments that are too large, or that the real one lacks, and can choose the wrong order."], "values": {"formation_energy_with_its_atom_put_in_its_element_eV": 0.85, "the_same_with_no_atom_moved_eV": 0.96, "element_as": "antiferromagnetic δ-Mn (space group Im-3m, lower in r²SCAN than its usual form)", "change_of_net_moment_muB": -6.8}, "structure": {"cell": {"a": 6.036}, "sites": [["Rh", "8c", 0.25, 0.25, 0.25], ["Mn", "4a", 0, 0, 0], ["Ge", "4b", 0.5, 0.5, 0.5]], "relaxed_in": "r²SCAN", "starting_structure": "a calculated one from the Materials Project"}, "ground_state": {"method": "r²SCAN", "program": "dft", "energy_above_hull_meV_per_atom": 0, "magnetic_order": "ferromagnetic"}, "notes_on_the_results": {"notes": ["Relaxing moves the nearest atoms: 8 Rh by 0.01 Å inwards; 6 Ge by 0.06 Å inwards.", "A learned potential (PET-OMat) gave DFT its first guess, and found no other low minimum by pushing the atoms around this vacancy."]}, "run_times": {"this_property": ["The learned potential PET-OMat, relaxations of a supercell with a vacancy (63 atoms, 1 defect position): 53 s on 16 vCPUs (AMD EPYC).", "r²SCAN relaxation in a fixed cell, 2 runs (3×3×3 k-mesh, spin-polarised): 34 s (63 atoms, 4 steps) and 34 s (64 atoms, 3 steps) on 16 vCPUs (AMD EPYC).", "r²SCAN single point, 2 runs (4 atoms, spin-polarised): 4 s (432 k-points) and 27 s (3,456 k-points) on 4 vCPUs (Intel Xeon).", "r²SCAN single point, 2 runs (63 atoms, spin-polarised): 27 s (3×3×3 k-mesh) and 2.4 min (6×6×6 k-mesh) on 16 vCPUs (AMD EPYC).", "Together these used 79 vCPU-minutes.", "Its runs, timed or not, include those on the perfect crystal, but not any shared ones behind its element's energy."]}}